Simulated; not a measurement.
{"property": "adsorption energy", "adsorbate": "H2S", "adsorbate_name": "hydrogen sulfide", "adsorbate_formula": "H2S", "surface": "bare monoclinic HfO₂(-111)", "series": ["Adsorption of the hydrides of Si, P, S and Cl on bare monoclinic HfO₂(-111), changing the element", "Adsorption of the hydrides of group 16 on bare monoclinic HfO₂(-111), changing the element", "Adsorption of H2S and the thiols, RSH, on bare monoclinic HfO₂(-111), changing the group R", "Adsorption of H2S on bare oxides, changing the oxide", "Adsorption of H2S on bare HfO₂, changing its form and face", "Adsorption of H2S on monoclinic HfO₂(-111), changing how the surface is ended"], "definition": "The energy of the slab with one adsorbate, less those of the relaxed clean slab and the free adsorbate, so that a negative one means binding. It has no zero-point, thermal or spin–orbit term.", "method": "Plane-wave PAW DFT in our DFT code, with a dipole correction and Gaussian smearing of 0.01 eV, extrapolated to none. r²SCAN+rVV10 relaxed the slabs at a cutoff of 570 eV with the Γ point. rev-vdW-DF2, RPBE-D3, HSE06-D3 and ωB97M-V are self-consistent single points on those structures, at 510 eV (570 for ωB97M-V). D3 is the dftd3 library's, with zero damping for RPBE and Becke–Johnson damping for HSE06. VASP 6.6.1 repeated the main single points at 600 eV, from two starts of the spins and with a free moment. The free adsorbate is in a box, at Γ. Our DFT code's cutoffs are the middle of a smooth edge, and its single points have its search for lower electronic states. The slab's runs have no spin, and that with the adsorbate was tested for a magnetic state.", "slab": "The slab was cut from the bulk crystal, with 3 trilayers, of which the lowest is held. Its back is bare and relaxed. Its cell has 72 O and 36 Hf, and one adsorbate on one side, which is 0.76 per nm².", "search": "The learned potential PET-MAD with D3 proposed poses from 80 starts and 24 further moves, and a second search proposed other sites for a product. DFT took a few steps in 12 trials, and went on to relax 6. The search was for the whole molecule, and didn't look for its reactions, whose products may lie much lower. Starts were put in contact, so a barrier may lie between the gas and a structure here.", "known_errors": "Against 25 measured energies of small molecules on bare MgO, TiO₂ and ZnO, r²SCAN+rVV10 passed our check. It missed them by 0.12 eV on average (20% of their mean), always binding too strongly, and changes between like cases by 0.08 eV (23%). The other methods' errors in the energies were 9% in rev-vdW-DF2, 17% in RPBE-D3, 24% in HSE06-D3 and 19% in ωB97M-V. None of those adsorbates had S, so this case counts as unchecked. In 76 adsorptions of molecules on silicon and, less often, its oxide and nitride, mostly weak ones, the mean differences from our values corrected to CCSD(T) were 8% (0.05 eV) for r²SCAN+rVV10, 10% for rev-vdW-DF2, 12% for ωB97M-V, 15% for RPBE-D3 and 17% for HSE06-D3. In 70 random cases, two searches that were at least as thorough as this one differed by over 0.05 eV in five (by up to 1.2 eV, or about 50%), and in a sixth only one of them found a minimum with the molecule whole. So a lower structure is missed in a few per cent or more. In 25 cases, 1.3 to 2 times the area moved the energy by 0.02 eV on average (1%), and 0.19 at most. In 27 cases on nine crystalline faces, a slab half as thick again moved it by 0.01 eV on average (1%) and 0.08 at most, but on rutile TiO₂(110) the thickness moved it by up to 0.3 eV (12%).", "adsorption_energy_eV": {"r²SCAN+rVV10": -0.9, "rev-vdW-DF2": -0.8, "RPBE-D3": -0.73, "HSE06-D3": -0.94, "ωB97M-V": -0.85, "r²SCAN+rVV10 in VASP": -0.92}, "agreement": "The 5 functionals agree on the sign. They span 0.21 eV, or 23% of r²SCAN+rVV10's value.", "lower_product_from_another_start": {"about": "So in r²SCAN+rVV10 the whole adsorbate is at best metastable. The barrier to this wasn't calculated and may be high, and other products may lie lower.", "binding": "It is split into SH (bonded to the surface's Hf) and H (bonded to the surface's O). Within the adsorbate 1 S–H bond opened.", "energy_from_the_same_zero_eV": {"r²SCAN+rVV10": -1.61, "rev-vdW-DF2": -1.35, "RPBE-D3": -1.24, "HSE06-D3": -1.7, "ωB97M-V": -1.67}}, "log10_of_the_desorption_rate_per_s": {"about": "Only an estimate, which takes the binding energy for the barrier. Its prefactor of 1e15 per second is assumed, and could be off by two or three powers of ten. Each 0.1 eV of error in the energy is about another, and r²SCAN+rVV10 mostly binds too strongly, so the true rate is probably higher, and may lie outside the range. A reaction may come first.", "150 °C": {"r²SCAN+rVV10": 4, "range_over_the_functionals": [4, 6]}, "300 °C": {"r²SCAN+rVV10": 7, "range_over_the_functionals": [7, 9]}}, "in_r²SCAN+rVV10": {"geometry": {"about": "A bond here is a distance within 0.4 Å of the sum of two covalent radii, or 0.3 Å with H.", "binding": "Its S is bonded to 1 Hf of the surface. It donates 1 hydrogen bond.", "bonds_to_the_surface": {"adsorbate S (which had bonds to 2 H) to surface Hf (which had bonds to 6 O)": {"ang": [2.8], "bond_index_ICOBI": [0.37]}}, "hydrogen_bonds_ang": [{"adsorbate S–H···O": 1.79}], "height_of_its_lowest_S_over_the_outermost_O_ang": 1.58, "its_most_changed_bonds_free_and_adsorbed_ang": {"S–H": [[1.341, 1.392], [1.341, 1.346]]}, "angles_free_and_adsorbed_deg": {"at its bonded S": [[91.9], [95.0]]}, "largest_move_in_the_slab_but_for_H_ang": {"O": 0.15}, "shortest_distance_to_its_periodic_images_ang": 10.36}, "parts_of_the_energy_eV": {"straining_the_slab": 0.19, "straining_the_adsorbate": 0.04, "joining_the_two_in_those_shapes": -1.13}, "rVV10's_term_within_the_whole_eV": -0.19, "bader_charges_e": {"net_on_the_adsorbate's_atoms": 0.03, "at_its_closest_bonds_before_and_after": {"adsorbate S (which had bonds to 2 H)": [0.06, -0.15], "surface Hf (which had bonds to 6 O)": [2.69, 2.69]}}, "dipole_of_the_free_adsorbate_debye": 1.01, "shift_of_the_vacuum_level_on_adsorption_eV": -0.13, "vibrations": {"about": "Harmonic and unscaled. The slab is fixed but for atoms bonded to the adsorbate (unless 6.5 or more times as heavy as their partner), so some modes are partly the slab's. The zero-point change is with all of it fixed. The adsorbed list has only modes with over 12% of their kinetic energy on the adsorbate. Modes against the surface are rough, and those under 100 cm⁻¹ aren't listed.", "free_per_cm": [2717, 2702, 1202], "adsorbed_per_cm": [2664, 2085, 1205, 731, 483, 416, 198, 169, 158, 103], "change_of_zero_point_energy_on_adsorption_eV": 0.08}, "structure": {"about": "In Å, from the slab's nearest atom, with z along the outward normal.", "cell_ang": [[11.87, 0.0, 0.0], [-4.945, 11.033, 0.0], [0.0, 0.0, 26.0]], "adsorbate": ["S -1.44 -2.33 1.57", "H -0.39 -3.13 1.86", "H -0.67 -1.31 1.03"], "nearest_atoms_of_the_slab": ["O 0.00 0.00 0.00", "O -2.70 -0.83 -0.56", "O -0.06 -2.40 -1.29", "Hf -2.08 -2.97 -1.08", "Hf -1.48 0.97 -0.94", "Hf 1.14 -0.74 -1.48", "O -0.83 -4.72 -0.92", "O -3.28 -4.55 -0.46", "Hf 1.07 -4.19 -1.48", "O -0.51 0.26 -2.51"]}}, "orbital_levels_from_the_vacuum_eV": {"about": "A thin slab's edges differ from a thick crystal's, and may be those of either face. An empty level within 1.2 eV of the vacuum is left out.", "r²SCAN+rVV10": {"clean_slab_over_the_whole_zone": {"highest_filled": -6.84, "lowest_empty": -2.36}, "free_adsorbate": {"highest_filled": -6.54}, "clean_slab_on_the_mesh": {"highest_filled": -6.86, "lowest_empty": -2.3}, "with_the_adsorbate_on_the_mesh": {"highest_filled": -6.73, "lowest_empty": -2.18, "shares_of_those_on_the_adsorbate": [0.0, 0.01]}}, "HSE06": {"clean_slab_over_the_whole_zone": {"highest_filled": -7.52, "lowest_empty": -1.91}, "free_adsorbate": {"highest_filled": -7.17}, "with_the_adsorbate_on_the_mesh": {"highest_filled": -7.41, "lowest_empty": -1.79, "shares_of_those_on_the_adsorbate": [0.0, 0.09]}}}, "runs_below": "They are those on the slab with its adsorbate, and any that ran out of memory. The references' had like inputs, and are left out with their warnings. The first steps were stopped after six on purpose, which our DFT code can call a failure.", "run_times": ["search for poses with the learned potential PET-MAD-S 1.6.0 and D3 (111 atoms): 515 s on 16 vCPUs (Intel Xeon).", "r²SCAN+rVV10 first steps from several poses in our DFT code, 4 runs (111 atoms): 264 to 447 s each on 8 vCPUs (AMD EPYC).", "r²SCAN+rVV10 relaxation in our DFT code, 5 runs (111 atoms): 66 to 250 s each on 8 vCPUs (AMD EPYC).", "relaxations with a learned potential, and not DFT (111 atoms): 9 s on one shared H100.", "r²SCAN+rVV10 forces at displaced structures, for vibrations, in our DFT code (111 atoms): 909 s on 8 vCPUs (AMD EPYC).", "r²SCAN+rVV10 single point in our DFT code, 3 runs (111 atoms): 196 to 392 s each on 8 vCPUs (AMD EPYC).", "rev-vdW-DF2 and RPBE single points in our DFT code, 2 runs (111 atoms): 61 to 67 s each on 8 vCPUs (AMD EPYC).", "HSE06 single point in our DFT code, 2 runs (111 atoms): 19 to 22 s each on one H200.", "ωB97M-V single point in our DFT code, 2 runs (111 atoms): 34 to 39 s each on one H200."]}